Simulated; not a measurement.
{"formula": "Y2RuAg", "space_group": "Fm-3m", "property": "optical response and colour of a metal", "method": {"name": "r²SCAN", "program": "dft", "known_error": "In our tests on 21 metals, its reflectance near 633 nm missed the measured one by 4 percentage points in the median, but by 19 to 28 in copper, TiN and AuAl₂, and in an earlier test by 38 in VN."}, "notes": ["The spectrum is that of independent particles, without local fields or spin–orbit coupling. The free electrons' damping isn't calculated, but taken as 0.1 eV. The transitions between bands are smeared by 0.1 eV, and their lifetimes, which would smooth peaks and dips, are left out.", "A reflectance is a flat surface's at normal incidence, and the colour is that of its mirror reflection in daylight. They and ε are means over polarisations. The film is free-standing and has that mean ε, and the sunlight is AM1.5G. The sphere is far smaller than the wavelength, and a value for a range is a mean over photon energy. The dip is the lowest clear local minimum from 390 to 750 nm, and its place is only rough.", "r²SCAN puts the filled d bands of Ag too high, so any transitions from them begin too low, in a true metal by some tenths of an eV.", "The lowest plasmon is taken as the first energy at which ε₁ rises through zero with an ε₂ under 2, or under 5 if that zero is sharp. The strongest peak of energy loss can lie far higher. Over 8 eV ε₁ often grazes zero, so the plasmon can be many eV wide, and another zero could have counted. Its energy hasn't been tested against measurement."], "structure": {"cell": {"a": 6.995}, "sites": [["Y", "8c", 0.25, 0.25, 0.25], ["Ru", "4a", 0, 0, 0], ["Ag", "4b", 0.5, 0.5, 0.5]], "relaxed_in": "r²SCAN", "starting_structure": "a calculated one from the Open Quantum Materials Database"}, "values": {"unscreened_plasma_energy_of_free_electrons_eV": 5.02, "lowest_plasmon_eV": 10.04, "interband_onset_eV": null, "reflectance_percent": {"450 nm": 47, "550 nm": 51, "633 nm": 56, "650 nm": 57}, "permittivity_at_633_nm": {"ε1": -4.5, "ε2": 15}, "dip_in_reflectance": {"wavelength_nm": 400, "reflectance_percent": 40}, "interband_ε2": {"0.5 eV": 10, "0.75 eV": 35, "1 eV": 35, "1.25 eV": 29, "1.5 eV": 22, "2 eV": 14, "3 eV": 9.2, "5 eV": 8.2}, "plasmonic_quality_−ε1/ε2_at_633_nm": 0.3, "colour_CIELAB": {"L*": 77, "a*": 0, "b*": 4, "C*": 4}, "sunlight_absorbed_by_an_opaque_piece_percent": 41, "daylight_through_a_10_nm_film_percent": 30, "absorption_of_a_small_sphere_in_water_um2_per_um3": {"400 to 700 nm": 21, "700 to 1350 nm": 5.7}, "mean_interband_ε2_from_800_to_2500_nm": 29}, "ground_state": {"method": "r²SCAN", "program": "dft", "energy_above_hull_meV_per_atom": 58, "magnetic_order": "none"}, "notes_on_the_results": {"notes": ["The mean ε₁ first rises through zero at 3.07 eV, but with an ε₂ of 9.1 that is too damped to count as a plasmon. The lowest zero that is sharp, or has little loss, is the plasmon at 10.04 eV.", "Up to 8 eV, the mean ε₂ of the transitions between bands has local peaks of 36 at 0.9 eV, 12 at 4.5 eV and 7.6 at 6.2 eV. It is already over 1 at 0.3 eV, the lowest energy that is looked at, so no onset is given. A clear window, in which it stays under 1 just above the plasmon, is looked for only where the plasmon lies under 5 eV.", "Between 0.5 and 5 eV, a small sphere of it in water absorbs with its most prominent peak at 3.95 eV, where its cross-section for each volume is 51 μm² per μm³ and ε is −0.55 + 7.1i. The sphere's plasmon needs ε₁ near −3.5 and a small ε₂.", "The remaining notes are on the crystal's structure and ground state.", "The crystal lies 58 meV per atom above another structure of this formula, one from OQMD in space group P4/mmm."]}, "run_times": {"this_property": ["r²SCAN single point with independent-particle optics (4 atoms, 9×9×9 k-mesh, 70 bands, k·p interpolation between the k-points): 25 s on 4 vCPUs (Intel Xeon)."]}}